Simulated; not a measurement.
{"formula": "CsAuThSe3", "space_group": "Cmcm", "property": "spin–orbit splittings at the band edges", "method": {"name": "r²SCAN with spin–orbit coupling", "program": "dft", "known_error": "In our tests on 11 semiconductors with no atom heavier than tellurium, r²SCAN's split-off energies were typically 5% under the measured ones (in Carrier and Wei, arXiv:cond-mat/0403409), while its gaps are usually too narrow, and its spin splittings have had only one test against measurement (Sakano et al., arXiv:1205.3005)."}, "notes": ["The bands, and so the gap, were made self-consistent with spin–orbit coupling, with no atom moved.", "The crystal has an inversion, which with time reversal keeps every level twofold, so no band's spins are split.", "The remaining notes are on the crystal's structure and ground state.", "The gap in r²SCAN+rVV10 is typically 20 to 30% too narrow, by our tests."], "structure": {"cell": {"a": 4.277, "b": 15.745, "c": 10.93}, "sites": [["Cs", "4c", 0, 0.2533, 0.25], ["Au", "4c", 0, 0.5403, 0.25], ["Th", "4a", 0, 0, 0], ["Se", "4c", 0, 0.9356, 0.25], ["Se", "8f", 0, 0.3759, 0.546]], "relaxed_in": "r²SCAN+rVV10", "starting_structure": "a calculated one from the Open Quantum Materials Database"}, "values": {"r²SCAN_gap_without_the_coupling_eV": 2.11, "r²SCAN_gap_with_the_coupling_eV": 2.06, "valence_top_at": "Γ", "conduction_bottom_at": "Γ", "valence_spin_splitting_meV": 0, "valence_spin_splitting_coefficient_α_eV_Å": 0, "conduction_spin_splitting_meV": 0, "conduction_spin_splitting_coefficient_α_eV_Å": 0}, "ground_state": {"method": "r²SCAN+rVV10", "program": "dft", "energy_above_hull_meV_per_atom": 0, "magnetic_order": "none"}, "notes_on_the_results": {"notes": ["Without the coupling, neither edge is a threefold level that lies clear of the other bands, so no split-off energy is given."]}, "run_times": {"this_property": ["r²SCAN single point, 2 runs (12 atoms): 21 s (48 k-points) and 31 s (120 k-points) on 4 vCPUs (Intel Xeon).", "r²SCAN single point with band energies (12 atoms, 48 k-points, bands at 49 k-points): 18 s on 16 vCPUs (Intel Xeon).", "r²SCAN single point with band energies (12 atoms, 48 k-points, bands at 8 k-points): 23 s on 4 vCPUs (Intel Xeon).", "r²SCAN+SOC single point with band energies (12 atoms, 48 k-points, with a search for the band edges over many further k-points): 31 s on 16 vCPUs (Intel Xeon).", "Together these used 18 vCPU-minutes."]}}